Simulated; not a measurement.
{"film": "amorphous In–Ga–Zn oxide (In:Ga:Zn = 1:3:6)", "defect": "an oxygen vacancy", "method": "Plane-wave PAW DFT in VASP 6.6.1, with the potentials In_d, Ga_d_GW, Zn, O and H, at 450 eV, in a periodic amorphous cell of about 72 metal atoms, made self-consistent at the one k-point (¼, ¼, ¼). Each run begins with a rough one in PBEsol, which in a charged cell gives a BRMIX warning, as it starts from neutral atoms. Every run is a single point at a structure that r²SCAN relaxed in our DFT code, in a cell that a learned potential had quenched. A defect's structure is a minimum from a search about one site. It needn't be the lowest there, nor its charge the stable one. The cell has one defect for about 100 O, and a uniform background cancels any charge. Its O are matched to the perfect film's by the least movement, which also names any vacant site, and a distance from the defect is from the nearest of that site and its H. r²SCAN and LAK are meta-GGAs, and HSE06 is a screened hybrid. A shift is a core electron's binding energy, as XPS sees it, less its element's mean in the perfect cell. An initial-state shift has no hole, and is that of the depth of r²SCAN's 1s level, for the metals too. A shift with the hole comes from the cost in total energy of taking an electron from one atom's O 1s, In 3d, Ga 2p or Zn 2p shell and out of the cell, while the valence electrons relax, without spin, and the atoms and the other core electrons are held. That cost less the 1s level's depth is set against its mean over eight O, or two atoms of that metal, drawn at random from the perfect cell, and the difference is added to the initial-state shift. A defect's cell is aligned with the perfect one on the levels of the half of the atoms that lie furthest from the defect. The atoms described are any hydroxyl's O, the nearest metal to any H on metal and, where electrons are trapped, the nearby metal or pair of metals whose spheres gain most s electrons in r²SCAN. Beside an H, those must also match the metals that hold the electrons in our DFT code. If that leaves no O or no metal, the most changed one is added, which is that within 4 Å whose 1s level the defect moves most, up or down. In, Ga and Zn count as bonded to O within 2.65, 2.35 and 2.5 Å, and to H within 2.45, 2.2 and 2.25, and H to O within 1.3.", "film's_making": "The film is modelled by 8 cubic, periodic and stoichiometric cells of 154 atoms, with no surface and no hydrogen of their own. A learned potential cooled each from a melt, at 10 K/ps from 1,900 to 700 K, at no pressure. r²SCAN relaxed the cells to zero pressure, though a cube keeps a shear stress of about 1 GPa, and aged them: it put a vacancy (neutral, and +2) or a proton at each O, or a hydride beside each metal atom, relaxed, undid that and relaxed again, and kept any form that was over 0.04 eV lower with no O–O or metal–metal bond. A wider search can still find lower ones. A sputtered or ALD film isn't made so, and its structure may differ.", "known_errors": "An initial-state shift can have the wrong sign beside a defect: in our first 450 or so defects, r²SCAN's hole added 0.4 to 1.0 eV at a hydroxyl, and took 0.3 to 1.0 eV from a metal with trapped electrons, 0.2 ± 0.1 from a hydride's metal and 0.1 ± 0.2 from an O beside a vacancy. Beside a charged defect that was alone, with no free carriers, the shifts would be roughly 0.2 eV higher for each positive charge and lower for each negative one, which can be 100% of them, and that isn't added. The few drawn atoms leave the zero of the shifts with a hole unsure by about 0.04 eV, or 8% of a shift of 0.5 eV. In five defects' cells, a cutoff of 600 eV or four k-points moved r²SCAN's shifts by at most 0.01 eV, or 2% of their mean size. Between gases, such shifts were within about 5% of those of PySCF with all electrons, though each metal had only two or three gases. No larger cell was tried, and no second code has repeated a film.", "lab_check": "Against hydroxyls' measured O 1s shifts in eight crystalline hydroxides and oxyhydroxides, r²SCAN's were 14% (0.16 eV) off on average, mostly too small, which passes our bar of 25%. LAK's and HSE06's were 12% off. In amorphous InGaZnO₄, ZnGa₂O₄ and ZnAl₂O₄, seven separations of O 1s from a metal's line, less the same in that metal's own oxide, were 92% (0.23 eV) off in r²SCAN, which misses that bar, though the sources themselves scatter by 0.1 to 0.3 eV. The shifts of metal–metal bonds in GaSe and InSe had the right sign and were 33% too small, but are too few for a test. No shift at a vacancy or a hydride was checked.", "series": "XPS shifts: oxygen vacancies in amorphous In–Ga–Zn oxide (In:Ga:Zn = 1:3:6)", "cell": {"name": "cell 5, site 100", "atoms_with_no_defect": "In7 Ga21 Zn42 O84", "side_Å": 12.36, "film's_density_g/cm³": 5.44}, "charge": "0", "metals_about_the_vacant_site_in_the_perfect_film": "GaZn3", "atoms_within_4_Å_of_the_defect_or_described_below,_by_their_numbers_in_this_cell,_xyz_in_Å": "the vacant site: 0.00 0.00 0.00; Zn 32: -0.05 -1.52 -0.10; Ga 27: 1.41 0.67 -1.58; O 80: 0.84 2.12 -0.54; Zn 57: 1.18 -0.86 1.90; O 78: 1.83 -1.11 -1.08; Zn 34: -2.14 -0.30 -1.47; O 90: -0.95 -1.80 -1.77; O 95: 2.35 0.78 1.54; Ga 16: 1.52 2.38 1.16; O 136: -1.88 1.93 -1.50; Zn 49: -1.18 1.01 2.81; O 139: 0.47 0.64 -3.13; O 130: -2.20 -0.76 2.27; O 124: -0.89 -3.08 0.83; Ga 18: -0.61 3.20 -1.08; O 84: 0.45 -0.07 3.60; O 116: 0.08 2.79 2.37; O 127: -3.69 -0.13 -0.25; Zn 59: -3.23 1.93 -0.08; O 113: -2.59 2.17 1.77; O 149: 3.26 1.02 -1.73; O 140: 1.62 -2.84 2.00; Ga 21: -1.75 -2.54 2.39", "about_this_form": ["In r²SCAN this form's highest filled level lies over the conduction edge or within 0.3 eV of it, so in a larger cell the band may take its electrons."], "atoms": [{"line": "O 1s of atom 78", "is": "the most changed O within 4 Å", "neighbours_(and_how_many_O_each_metal_has)": "Ga at 1.89 Å (4 O), Zn at 2.00 Å (4 O), In at 2.15 Å (5 O), Zn at 2.16 Å (3 O)", "from_the_defect_Å": 2.4, "in_the_perfect_film": "Zn at 1.96 Å (4 O), Zn at 1.97 Å (4 O), Ga at 2.01 Å (5 O), In at 2.13 Å (5 O)", "moved_from_there_Å": 0.26, "initial-state_shift_in_r²SCAN_eV": 0.52, "of_which_the_change_from_the_perfect_film_eV": 0.36, "shift_with_the_hole_eV": {"r²SCAN": 0.11, "LAK": 0.06, "HSE06": 0.05}}, {"line": "Zn 2p of atom 32", "is": "a metal with a share of the trapped electrons", "neighbours": "O at 1.92, 2.01 and 2.16 Å; nearest metal Zn at 2.43 Å", "from_the_defect_Å": 1.52, "in_the_perfect_film": "O at 1.92, 1.94, 1.97 and 2.04 Å; nearest metal Zn at 2.68 Å", "moved_from_there_Å": 0.63, "s_electrons_gained_in_r²SCAN": 0.1, "initial-state_shift_in_r²SCAN_eV": 0.68, "of_which_the_change_from_the_perfect_film_eV": 0.64, "shift_with_the_hole_eV": {"r²SCAN": -0.51, "LAK": -0.59, "HSE06": -0.72}}, {"line": "Zn 2p of atom 57", "is": "a metal with a share of the trapped electrons", "neighbours": "O at 2.02, 2.03 and 2.05 Å; nearest metal Zn at 2.43 Å", "from_the_defect_Å": 2.4, "in_the_perfect_film": "O at 2.00, 2.01, 2.01 and 2.19 Å; nearest metal Zn at 2.68 Å", "moved_from_there_Å": 0.25, "s_electrons_gained_in_r²SCAN": 0.09, "initial-state_shift_in_r²SCAN_eV": 0.67, "of_which_the_change_from_the_perfect_film_eV": -0.03, "shift_with_the_hole_eV": {"r²SCAN": -0.28, "LAK": -0.33, "HSE06": -0.47}}], "other_atoms_within_4_Å": {"columns": "the atom (and its neighbours), its distance from the defect in Å, its initial-state shift in r²SCAN, and the change in that from the perfect film, in eV", "rows": ["Ga 27 (4 O, was 5 O) 2.22 0.34 0.19", "O 80 (Ga3, was Ga3Zn) 2.34 0.80 -0.07", "Zn 34 (4 O, was 5 O) 2.61 0.42 0.31", "O 90 (InZn3) 2.70 -0.27 0.32", "O 95 (Ga2Zn) 2.92 0.35 -0.19", "Ga 16 (4 O) 3.05 0.30 -0.12", "O 136 (GaZn3) 3.09 0.31 -0.04", "Zn 49 (5 O) 3.21 0.20 0.03", "O 139 (Ga2Zn) 3.23 -0.02 0.12", "O 130 (Ga2Zn) 3.25 0.22 -0.02", "O 124 (Ga2Zn) 3.31 -0.19 -0.10", "Ga 18 (4 O) 3.43 0.00 -0.19", "O 84 (GaZn3) 3.63 0.28 -0.11", "O 116 (Ga2Zn2) 3.66 0.42 -0.07", "O 127 (GaZn3) 3.70 0.74 0.08", "Zn 59 (4 O) 3.76 0.34 0.00", "O 113 (Zn4) 3.81 0.17 -0.09", "O 149 (InGa2) 3.83 0.26 0.04", "O 140 (GaZn2) 3.83 -0.24 -0.28", "Ga 21 (4 O) 3.90 0.00 -0.04"]}, "initial-state_shifts_in_r²SCAN_of_the_cell's_83_O": {"mean_change_from_the_perfect_film_of_the_14_within_4_Å_eV": 0.0, "greatest_eV": {"here": 1.06, "at_the_same_sites_in_the_perfect_film": 1.12}, "number_over_+0.8_eV": {"here": 2, "at_the_same_sites_in_the_perfect_film": 2}}, "mean_seconds_for_one_hole_on_16_vCPUs,_with_the_last_two_starting_from_r²SCAN's_orbitals": {"the start in PBEsol": 225, "r²SCAN": 292, "LAK": 337, "HSE06": 2599}, "run_times": ["r²SCAN ground state, with core levels and field gradients, in VASP, 2 runs (153 to 154 atoms): 313 to 549 s each on 16 vCPUs (AMD EPYC).", "single points with a core hole in r²SCAN, then LAK, then HSE06, in VASP, 3 runs (153 atoms): 3,344 to 3,516 s each on 16 vCPUs (AMD EPYC).", "LAK ground state, with core levels and field gradients, in VASP (153 atoms): 487 s on 16 vCPUs (Intel Xeon).", "HSE06 ground state, with core levels and field gradients, in VASP (153 atoms): 3,393 s on 16 vCPUs (AMD EPYC)."]}